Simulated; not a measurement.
{"conductor": "Ni2Si (δ phase)", "space_group": "Pnma", "grain_boundary": "asymmetric 71° boundary (0 0 1)/(-2 0 1)", "series": ["Asymmetric high-angle grain boundaries in Ni2Si (δ phase)"], "method_of_the_energies": "Plane-wave PAW DFT in our DFT code, at 0 K, without vibrations or spin–orbit coupling. The periodic cell has 336 atoms, and two boundaries about 16 Å apart, which an inversion makes alike. r²SCAN relaxed its atoms (to 0.015 eV/Å, on a coarser mesh, and without the program's test for saddles) and its third vector. The energies are single points on a mesh of 20 k-points in the whole zone, in a single layer along the normal, with a Gaussian smearing of 0.15 eV extrapolated to none, and with the search for lower electronic states on. Those in PBEsol and RPBE are on r²SCAN's structures, scaled evenly to each method's own bulk volume. The plane waves fade out smoothly around 480 eV in r²SCAN, 450 eV in PBEsol and 450 eV in RPBE. The boundary's energy is the excess over the perfect crystal, strained as each grain is, on the same k-points in the plane, so that much of their error cancels.", "method_of_the_resistance": "Landauer transmission at zero bias between two semi-infinite perfect crystals, from plane-wave PAW DFT in our DFT code, in r²SCAN, PBEsol and LAK (the meta-GGA of Lebeda, Aschebrock and Kümmel), all on one structure. The junction's potential comes from a slab of 594 atoms, with about 15 Å or more of each crystal, k-points that span 38 Å or more, a Gaussian smearing of 0.1 eV and no search for lower electronic states. Each crystal's potential comes from a bulk run of its own. The plane waves fade out smoothly around 480 eV in r²SCAN, 360 eV in PBEsol and 570 eV in LAK. The conductance per area, G, is averaged over the electrons' energies at 300 K, with the atoms at rest, and is summed over 58 inequivalent k-points in r²SCAN, on a fixed mesh of 14×8. With G₁ and G₂ the perfect crystals' ballistic conductances, the specific resistance is 1/G − (1/G₁ + 1/G₂)/2, a formula that takes the arriving electrons' directions to be randomised. 1 fΩ m² is 10⁻¹⁵ Ω m². The junction is one boundary of the periodic cell, cut midway to the next on each side, and not relaxed again. The program's second, refined self-consistent run was left out.", "structure_found_by": "Learned potentials only proposed the structures. 4 independent searches, and one more from their best, made 7,121 trials on the learned PET-MAD-XS, many with annealing, that varied the grains' slide and the boundary's number of atoms, and exchanged unlike atoms, at the crystal's own composition. The learned PET-MAD ranked the best, and another learned potential annealed the lowest again. r²SCAN relaxed 17 candidates, and this is the lowest that ended soundly, as the relaxation's mesh ranked them. No larger repeat was tried, and the search kept the boundary to a layer about 10 Å thick.", "tests": "These tests began from our usual meshes, which have a single layer of k-points along the normal. We tested one randomly drawn high-angle boundary in each of nine conductors, in r²SCAN. Grains about 1.7 times as thick changed the energy by at most 3%. Outside MoSi2, they changed the resistance by 4% in Cu and by under 2% in the rest. In six, 18 Å of each crystal in place of 11, and a finer sum over k-points, each changed the resistance by under 1%. MoSi2's changed by 7% with a longer slab and by 2% with a finer sum. Searches twice as long, from other seeds, changed the energy by at most 1.9% for eight boundaries in elemental metals and eight in compounds, but two of their resistances by 5 and 9%. For one boundary each in CoAl, RhAl, IrAl, NiSi and NiSi2, 22 Å of each crystal in place of 15 changed the resistance by at most 0.4%, though a crystal's potential had strayed by up to 0.5 eV. On 15 ordered grain boundaries in 11 conductors, 25 Å of each crystal in the slab changed the resistance by at most 0.5%. As a second code, SIESTA with TBtrans repeated 21 of our smaller general boundaries and faults in PBEsol, on the same structures and by the same formula. Of those, 9 had guests, and all were drawn at random. Our DFT code's whole resistance differed from SIESTA's by a median 0.9%, and by at most 19%.", "lab_check": "We found no usable measurement of the resistance of a boundary or fault in such a compound. On elemental metals' clean boundaries this method missed its lab check, as in earlier studies, since real polycrystals resisted up to several times as much. These energies haven't been compared with measurements.", "geometry": {"chosen": "At random, from the boundaries with unlike planes on the two sides that fit a small periodic cell, are turned by over 15° and lie over 10° from a symmetric one. It stands for a general boundary, but isn't a draw from a real film's.", "lower grain": {"plane": "(0 0 1)", "along_x": "[0 -1 0]"}, "upper grain": {"plane": "(-2 0 1)", "along_x": "[0 -1 0]"}, "disorientation_deg": 71, "that_smallest_equivalent_rotation's_axis_from_the_boundary's_normal_deg": 90, "largest_strain_of_either_grain_in_the_plane_percent": 0.22, "r²SCAN_lattice_constants_A": [4.932, 3.698, 7.009]}, "doubts": ["Some of these results are doubtful; see the notes after them."], "energy_J_m2": {"r²SCAN": 0.41, "PBEsol": 0.42, "RPBE": 0.34}, "resistance": {"r²SCAN": {"specific_resistance_fOhm_m2": 1.66, "conductance_per_fOhm_m2": 0.3085, "perfect_crystal's_ballistic_conductance_per_fOhm_m2": {"lower grain": 0.596, "upper grain": 0.671}, "percent_of_channels_reflected": {"lower grain": 48.2, "upper grain": 54.0}, "percent_that_must_reflect_for_want_of_a_channel_at_the_same_wavevector_of_this_cell": {"lower grain": 3.0, "upper grain": 14.0}, "change_in_the_resistance_on_every_other_k_point_percent": 0.3}, "PBEsol": {"specific_resistance_fOhm_m2": 1.62, "conductance_per_fOhm_m2": 0.3134, "perfect_crystal's_ballistic_conductance_per_fOhm_m2": {"lower grain": 0.603, "upper grain": 0.676}, "percent_of_channels_reflected": {"lower grain": 48.1, "upper grain": 53.6}, "percent_that_must_reflect_for_want_of_a_channel_at_the_same_wavevector_of_this_cell": {"lower grain": 4.0, "upper grain": 14.0}, "change_in_the_resistance_on_every_other_k_point_percent": 0.9}, "LAK": {"specific_resistance_fOhm_m2": 1.71, "conductance_per_fOhm_m2": 0.301, "perfect_crystal's_ballistic_conductance_per_fOhm_m2": {"lower grain": 0.587, "upper grain": 0.659}, "percent_of_channels_reflected": {"lower grain": 48.7, "upper grain": 54.3}, "percent_that_must_reflect_for_want_of_a_channel_at_the_same_wavevector_of_this_cell": {"lower grain": 4.0, "upper grain": 14.0}, "change_in_the_resistance_on_every_other_k_point_percent": 0.1}}, "its_range_across_methods_as_percent_of_their_mean": 5.4, "resistivity_that_one_such_boundary_across_a_line_every_10_nm_would_add_uOhm_cm": {"r²SCAN": 16.6, "PBEsol": 16.2, "LAK": 17.1}, "resistance_over_that_of_a_wall_that_scatters_every_electron_at_random": {"r²SCAN": 1.0, "PBEsol": 1.0, "LAK": 1.1}, "copper_by_the_same_methods": {"of": "the mean of six asymmetric high-angle grain boundaries", "specific_resistance_fOhm_m2": {"r²SCAN": 0.185, "PBEsol": 0.184, "LAK": 0.19}, "this_one's_over_that": {"r²SCAN": 9.0, "PBEsol": 8.8, "LAK": 9.0}}, "another_form_of_this_boundary": {"about": "In r²SCAN, the highest form on which one of the searches ended, as the relaxation's mesh ranked them.", "energy_J_m2": 0.69, "specific_resistance_fOhm_m2": 1.82}, "the_boundary": {"about": "In r²SCAN, against the perfect crystal with as many atoms. An atom is disturbed if its dozen or so nearest neighbours lie, as a root mean square, over 0.23 Å from their places on either side, where one of the wrong element counts as missing.", "repeat's_area_A2": 109.7, "excess_volume_A3_per_A2": 0.16, "disturbed_atoms_per_nm2": 32.8, "thickness_of_their_layer_A": 5.1, "change_in_pairs_within_2.47_A_per_nm2": {"Si–Si": 0.0, "Si–Ni": 5.5, "Ni–Ni": 12.8}, "shortest_distances_A": {"Si–Si": {"here": 3.01, "in_the_bulk": 3.11}, "Si–Ni": {"here": 2.16, "in_the_bulk": 2.29}, "Ni–Ni": {"here": 2.43, "in_the_bulk": 2.54}}, "roomiest_hole's_distance_to_its_atoms_A": {"here": 1.96, "in_the_bulk": 1.67}}, "structure": {"repeat_in_the_plane_A": [[7.3951, 0.0, 0.0], [0.0, 14.8273, 0.0]], "lower_crystal": {"fills_the_heights_below_A": 0.0, "vectors_A": [[-3.6976, 0.0, 0.0], [0.0, -4.9424, 0.0], [0.0, 0.0, 7.0022]], "atoms_A": [["Si", 0.924, 3.902, -2.7], ["Si", -0.924, 1.04, 2.7], ["Si", 0.924, 1.431, -0.801], ["Si", -0.924, 3.512, 0.801], ["Ni", 0.924, 4.734, 2.061], ["Ni", -0.924, 0.208, -2.061], ["Ni", 0.924, 2.263, 1.441], ["Ni", -0.924, 2.679, -1.441], ["Ni", 0.924, 4.1, -0.42], ["Ni", -0.924, 0.843, 0.42], ["Ni", 0.924, 1.628, -3.081], ["Ni", -0.924, 3.314, 3.081]]}, "atoms_between_A": [["Ni", 6.47, 10.722, 0.404], ["Ni", 2.773, 10.721, 0.404], ["Ni", 2.773, 0.838, 0.42], ["Ni", 6.471, 0.838, 0.42], ["Ni", 6.471, 5.793, 0.445], ["Ni", 2.773, 5.793, 0.445], ["Si", 6.47, 8.444, 0.772], ["Si", 2.773, 8.444, 0.772], ["Si", 2.772, 13.401, 0.806], ["Si", 6.47, 13.401, 0.806], ["Si", 2.773, 3.513, 0.825], ["Si", 6.47, 3.513, 0.825], ["Ni", 4.621, 12.154, 1.427], ["Ni", 0.923, 12.154, 1.427], ["Ni", 4.621, 2.257, 1.434], ["Ni", 0.924, 2.257, 1.434], ["Ni", 0.923, 7.2, 1.461], ["Ni", 4.621, 7.2, 1.461], ["Ni", 4.621, 9.691, 2.037], ["Ni", 0.923, 9.69, 2.037], ["Ni", 4.621, 4.713, 2.065], ["Ni", 0.923, 4.713, 2.065], ["Ni", 4.621, 14.627, 2.071], ["Ni", 0.924, 14.627, 2.071], ["Si", 6.47, 10.967, 2.673], ["Si", 2.772, 10.967, 2.672], ["Si", 2.772, 1.069, 2.695], ["Si", 6.47, 1.069, 2.695], ["Si", 2.772, 5.912, 2.753], ["Si", 6.47, 5.912, 2.753], ["Ni", 2.772, 8.2, 3.033], ["Ni", 6.469, 8.201, 3.033], ["Ni", 6.47, 13.229, 3.092], ["Ni", 2.772, 13.229, 3.092], ["Ni", 2.772, 3.332, 3.132], ["Ni", 6.47, 3.332, 3.132], ["Ni", 4.621, 11.551, 3.926], ["Ni", 0.924, 11.551, 3.926], ["Ni", 0.924, 1.668, 3.928], ["Ni", 4.622, 1.667, 3.928], ["Ni", 0.924, 6.509, 3.943], ["Ni", 4.621, 6.509, 3.943], ["Si", 0.923, 8.823, 4.194], ["Si", 4.621, 8.823, 4.194], ["Si", 0.924, 3.948, 4.34], ["Si", 4.622, 3.948, 4.34], ["Si", 4.621, 13.814, 4.341], ["Si", 0.924, 13.813, 4.341], ["Ni", 6.47, 10.13, 4.863], ["Ni", 2.773, 10.13, 4.863], ["Ni", 2.773, 0.253, 4.932], ["Ni", 6.471, 0.253, 4.933], ["Ni", 6.47, 5.165, 5.082], ["Ni", 2.773, 5.165, 5.083], ["Ni", 6.47, 7.609, 5.51], ["Ni", 2.772, 7.609, 5.509], ["Ni", 6.47, 12.626, 5.571], ["Ni", 2.772, 12.626, 5.571], ["Ni", 6.47, 2.698, 5.645], ["Ni", 2.773, 2.698, 5.646], ["Si", 0.924, 1.422, 6.201], ["Si", 4.621, 1.422, 6.201], ["Si", 4.621, 11.457, 6.237], ["Si", 0.923, 11.457, 6.237], ["Si", 0.924, 6.409, 6.256], ["Si", 4.621, 6.41, 6.256], ["Ni", 0.922, 9.216, 6.374], ["Ni", 4.62, 9.216, 6.374], ["Ni", 0.923, 4.15, 6.603], ["Ni", 4.622, 4.15, 6.604], ["Ni", 4.62, 13.983, 6.66], ["Ni", 0.923, 13.983, 6.66], ["Ni", 2.772, 0.765, 7.407], ["Ni", 6.469, 0.764, 7.407], ["Ni", 2.772, 10.827, 7.446], ["Ni", 6.469, 10.827, 7.447], ["Si", 6.469, 8.552, 7.504], ["Si", 2.771, 8.552, 7.505], ["Ni", 6.47, 6.149, 7.738], ["Ni", 2.773, 6.149, 7.739], ["Si", 2.772, 3.727, 7.877], ["Si", 6.47, 3.727, 7.877], ["Si", 6.469, 13.36, 7.909], ["Si", 2.771, 13.36, 7.909], ["Ni", 4.62, 2.236, 8.418], ["Ni", 0.923, 2.236, 8.418], ["Ni", 4.62, 12.106, 8.517], ["Ni", 0.922, 12.106, 8.517], ["Ni", 0.923, 9.602, 8.798], ["Ni", 4.62, 9.602, 8.798], ["Ni", 4.621, 4.735, 8.984], ["Ni", 0.924, 4.735, 8.984], ["Ni", 0.923, 14.557, 9.271], ["Ni", 4.62, 14.557, 9.272], ["Si", 4.62, 6.904, 9.442], ["Si", 0.923, 6.904, 9.443], ["Si", 6.469, 1.179, 9.584], ["Si", 2.772, 1.178, 9.584], ["Ni", 2.772, 8.106, 9.621], ["Ni", 6.469, 8.106, 9.622], ["Si", 2.771, 10.445, 9.9], ["Si", 6.469, 10.445, 9.9], ["Ni", 2.772, 12.752, 10.086], ["Ni", 6.469, 12.752, 10.086], ["Ni", 6.469, 3.325, 10.174], ["Ni", 2.772, 3.325, 10.174], ["Ni", 2.772, 5.817, 10.493], ["Ni", 6.47, 5.817, 10.493], ["Ni", 0.923, 11.233, 10.991], ["Ni", 4.62, 11.233, 10.99], ["Ni", 4.621, 1.79, 11.044], ["Ni", 0.924, 1.79, 11.044], ["Ni", 0.922, 8.693, 11.086], ["Ni", 4.62, 8.693, 11.086], ["Si", 4.621, 4.229, 11.192], ["Si", 0.923, 4.23, 11.192], ["Si", 4.62, 13.482, 11.386], ["Si", 0.923, 13.482, 11.385], ["Ni", 6.469, -0.008, 11.481], ["Ni", 2.772, -0.008, 11.481], ["Si", 2.771, 7.676, 12.036], ["Si", 6.469, 7.676, 12.035], ["Ni", 4.62, 6.303, 12.181], ["Ni", 0.922, 6.303, 12.182], ["Ni", 2.771, 9.95, 12.293], ["Ni", 6.469, 9.95, 12.293], ["Si", 2.772, 2.003, 12.496], ["Si", 6.47, 2.003, 12.496], ["Ni", 6.469, 4.38, 12.573], ["Ni", 2.772, 4.38, 12.573], ["Ni", 6.469, 12.513, 12.635], ["Ni", 2.771, 12.513, 12.635], ["Ni", 4.62, 0.346, 13.193], ["Ni", 0.923, 0.347, 13.194], ["Si", 4.62, 10.905, 13.249], ["Si", 0.922, 10.905, 13.249], ["Ni", 4.621, 2.919, 13.482], ["Ni", 0.923, 2.919, 13.482], ["Ni", 4.62, 8.544, 13.523], ["Ni", 0.923, 8.544, 13.523], ["Ni", 2.772, 6.511, 14.001], ["Ni", 6.47, 6.51, 14.0], ["Si", 4.621, 5.139, 14.139], ["Si", 0.923, 5.139, 14.14], ["Si", 6.469, 14.221, 14.214], ["Si", 2.771, 14.221, 14.214], ["Ni", 4.62, 12.862, 14.39], ["Ni", 0.922, 12.862, 14.39], ["Ni", 6.468, 10.987, 14.736], ["Ni", 2.771, 10.988, 14.736], ["Ni", 6.469, 1.606, 14.773], ["Ni", 2.771, 1.606, 14.773], ["Si", 6.469, 8.621, 14.898], ["Si", 2.771, 8.621, 14.898], ["Ni", 2.772, 4.125, 15.076], ["Ni", 6.47, 4.125, 15.076], ["Ni", 0.923, 7.039, 15.636], ["Ni", 4.62, 7.039, 15.636], ["Si", 0.923, 2.556, 15.772], ["Si", 4.62, 2.556, 15.772], ["Ni", 0.922, 0.187, 15.772], ["Ni", 4.62, 0.187, 15.772], ["Ni", 4.62, 9.589, 15.829], ["Ni", 0.922, 9.589, 15.829], ["Ni", 6.469, 13.105, 16.23], ["Ni", 2.771, 13.105, 16.23], ["Si", 4.62, 11.771, 16.381], ["Si", 0.922, 11.771, 16.381], ["Si", 2.771, 5.982, 16.573], ["Si", 6.469, 5.982, 16.573], ["Ni", 0.922, 4.648, 16.724], ["Ni", 4.62, 4.648, 16.724]], "upper_crystal": {"fills_the_heights_above_A": 16.92, "vectors_A": [[-3.6976, 0.0, 0.0], [0.0, -14.8273, 0.0], [0.0, 6.5983, 2.3291]], "atoms_A": [["Si", 6.469, 7.619, 11.899], ["Si", 4.62, 11.765, 16.397], ["Si", 6.469, 8.596, 14.861], ["Si", 4.62, 10.788, 13.435], ["Ni", 6.469, 12.38, 12.7], ["Ni", 4.62, 7.004, 15.596], ["Ni", 6.469, 10.983, 14.824], ["Ni", 4.62, 8.401, 13.472], ["Ni", 6.469, 9.833, 12.474], ["Ni", 4.62, 9.55, 15.822], ["Ni", 6.469, 6.512, 13.918], ["Ni", 4.62, 12.872, 14.378]]}}, "notes_on_the_results": {"doubts": ["In PBEsol: a crystal's potential in the slab strays from its bulk's by over 0.15 eV somewhere, so the slab may be too short."]}, "run_times": ["r²SCAN relaxation of the bulk, in our DFT code (12 atoms): 9 s on one H100.", "r²SCAN relaxation of the two strained crystals, in our DFT code (12 atoms): 26 s on one H100.", "search for the boundary's low forms, on the learned potentials PET-MAD-XS and PET-MAD, 5 runs: 7,624 to 7,692 s each on 32 vCPUs (AMD EPYC).", "anneals by molecular dynamics, and relaxations with a learned potential, and not DFT, 3 runs (312 to 336 atoms): 689 to 772 s each on one shared H100.", "r²SCAN relaxation of a form of the boundary, in our DFT code, 17 runs (312 to 336 atoms): 17 to 29 s each on one H100.", "r²SCAN single points of the grains' perfect crystals, in our DFT code, 2 runs (12 atoms): 11 to 19 s each on one H100.", "r²SCAN single point of the bicrystal, in our DFT code, 2 runs (312 to 336 atoms): 92 to 98 s each on one H100.", "PBEsol relaxation of the bulk, in our DFT code (12 atoms): 12 s on one H100.", "PBEsol single point of the bicrystal, in our DFT code (336 atoms): 81 s on one H100.", "PBEsol single points of the grains' perfect crystals, in our DFT code (12 atoms): 13 s on one H100.", "RPBE relaxation of the bulk, in our DFT code (12 atoms): 13 s on one H100.", "RPBE single point of the bicrystal, in our DFT code (336 atoms): 101 s on one H100.", "RPBE single points of the grains' perfect crystals, in our DFT code (12 atoms): 19 s on one H100.", "r²SCAN transmission in our DFT code, 2 runs (582 to 594 atoms): 419 to 441 s each on one H100.", "PBEsol transmission in our DFT code (594 atoms): 374 s on one H100.", "LAK transmission in our DFT code (594 atoms): 605 s on one H100."]}